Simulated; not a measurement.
{"fragment": "Rh(EtCp)(chd)", "formula": "RhC13H17", "abbreviations": {"EtCp": "ethylcyclopentadienyl, C7H9", "chd": "1,3-cyclohexadiene, C6H8"}, "face": "Rh(111)", "about": "Part of a network of reactions for the thermal atomic layer deposition of Rh on itself. The slab was cut from the crystal at rev-vdW-DF2's lattice (a = 3.811 Å), and is 6.6 Å thick, with its lowest 50% of atoms held. In rev-vdW-DF2's tests of this slab with Cl, CO and an adatom, a finer k-mesh than the energies' moved an energy of adsorption by up to 0.01 eV (0.6%), a wider cell (where the site was the same) by 0.04 eV (2.1%), and more held layers by 0.06 eV (3.0%), where the percentages are of those energies' mean size. The clean slab has no moment in rev-vdW-DF2, but r²SCAN+rVV10 has a magnetic state that is 3 meV an atom lower, which isn't used.", "method": "Plane-wave PAW DFT. rev-vdW-DF2 made the structures and vibrations, from starts that learned potentials proposed, and r²SCAN+rVV10, optB88-vdW and RPBE are single points on those structures. optB88-vdW is close kin to rev-vdW-DF2, so their agreement shows little, and RPBE has no dispersion, so it binds large fragments too weakly. A star marks what is adsorbed. Each fragment is alone in its cell on a clean face, where a film that grows is crowded and rough. Energies are electronic, with no zero-point energy unless they say so. The slab is Rh100, with its lowest 50 atoms held, in a cell of 1.57 nm² by 27.5 Å, with a dipole correction. Its k-mesh is 2×2 shifted for structures and 3×3 for energies, which are extrapolated from a Gaussian smearing of 0.2 eV. Each energy had a search for lower electronic states. rev-vdW-DF2's also tested for a magnet, and the other methods have spin only where it found one. Free molecules and solids were relaxed in rev-vdW-DF2 too, in cells and meshes of their own, and each method has one cutoff for them and the slab. Atoms count as bonded within 1.22 times the sum of their covalent radii plus 0.1 Å, and hollows of different stacking aren't told apart. Wavenumbers are with the slab held still, so by the reduced mass the stretch of a bond to one of its atoms is too low, by up to about half where that atom is much the lighter.", "search": "The learned potential PET-MAD relaxed 112 starts, which were made by bringing the free molecule down onto the face, so a form that lies behind a barrier isn't among them. It then tried 96 changes to the lowest. Another learned potential relaxed 144 more starts. DFT relaxed 4 of the proposed structures. Its metal stayed off the slab. ", "known_errors": ["Against 9 binding energies of H, O and small molecules on Ru, Rh and Ir, derived from measurements, the mean absolute error was 0.33 eV (29% of the mean size) in rev-vdW-DF2, 0.49 (43%) in r²SCAN+rVV10, 0.33 (29%) in optB88-vdW and 0.29 (25%) in RPBE. In rev-vdW-DF2, all of them were too strong. RPBE's error is mostly that of NH₃ and two alkanes, which it binds too weakly or not at all. In rev-vdW-DF2, 7 differences between them of over 0.2 eV (0.61 on average) were 25% off, and 100% had the right sign. So rev-vdW-DF2 missed our pass mark (0.2 eV and 25%, with differences under 50% off and 85% right in sign). Trends between faces are barely tested. No measured case had a halogen, a precursor or a large ligand, or was on Mo or a compound.", "In all 26 whole reactions that were checked against tabulated enthalpies (of metal halides, carbonyls and RuO₄), all four methods put the way from the gaseous precursor to the film too far uphill, by a mean 1.6 to 1.9 eV a molecule (47% to 57% of the mean size). Their spread doesn't show this error, and how it's shared among the steps is unknown.", "A random 75 early fragments were searched again, about three times as hard and from another seed. In rev-vdW-DF2 that found a state over 0.1 eV lower (3% of a mean formation energy) in 6 of them, by at most 0.8 eV. The larger ones among them had had about 50 to 65 starts on PET-MAD, where later ones have 112."], "adsorption_energy_eV": {"reaction": "Rh(EtCp)(chd)(g) → Rh(EtCp)(chd)*", "rev-vdW-DF2": -1.5, "r²SCAN+rVV10": -1.91, "optB88-vdW": -1.52, "RPBE": 0.54, "range": "2.45 eV, 179% of their mean size (0.41 eV without RPBE)", "signs": "differ, but only by RPBE's"}, "formation_energy_eV": {"reaction": "Rh(solid) + 13 CH4(g) → Rh(EtCp)(chd)* + 17.5 H2(g)", "rev-vdW-DF2": 12.21, "r²SCAN+rVV10": 13.48, "optB88-vdW": 12.2, "RPBE": 16.0, "range": "3.80 eV, 28% of their mean size (1.28 eV without RPBE)", "signs": "agree"}, "desorption": {"about": "Whole, by detailed balance with an ideal gas, assuming that every collision sticks with no barrier, on 15 sites a nm². It may react sooner. The adsorbate's atoms vibrate harmonically on a rigid slab, with imaginary modes and those under 50 cm⁻¹ raised to that, which understates the entropy of what is loosely bound.", "°C": [200, 300, 400], "rev-vdW-DF2_zero_point_change_on_adsorbing_eV": -0.09, "free_energy_of_adsorption_at_10_Pa_eV": {"rev-vdW-DF2": [-0.18, 0.1, 0.38], "r²SCAN+rVV10": [-0.59, -0.31, -0.04], "optB88-vdW": [-0.2, 0.08, 0.36]}, "log10_rate_constant_per_s": {"rev-vdW-DF2": [1.8, 4.5, 6.4], "r²SCAN+rVV10": [-2.6, 0.9, 3.3], "optB88-vdW": [1.6, 4.4, 6.3], "range": [4.4, 3.6, 3.1]}, "unbound_at_this_structure_or_too_weakly_bound_for_a_rate_in": ["RPBE"]}, "in_rev-vdW-DF2": {"bonded": "C to 1 Rh (×4)", "bonds_to_the_slab_Å": {"C10–Rh(s)": [2.3], "C12–Rh(s)": [2.26], "C14–Rh(s)": [2.3], "C16–Rh(s)": [2.38]}, "own_bonds_Å": {"C2–C6": 1.52, "Rh1–C9": 2.21, "C6–C9": 1.5, "Rh1–C10": 2.39, "C9–C10": 1.46, "Rh1–C12": 2.34, "C10–C12": 1.47, "Rh1–C14": 2.24, "C12–C14": 1.47, "Rh1–C16": 2.3, "C9–C16": 1.45, "C14–C16": 1.47, "Rh1–C18": 2.11, "Rh1–C20": 2.12, "C18–C20": 1.44, "Rh1–C22": 2.16, "C20–C22": 1.43, "C22–C24": 1.51, "C24–C27": 1.54, "Rh1–C30": 2.15, "C18–C30": 1.43, "C27–C30": 1.51}, "bader_charge_e": 0.18, "bader_charges_e": {"Rh1": 0.46, "C2": 0.02, "C6": 0.06, "C9": -0.09, "C10": -0.13, "C12": -0.14, "C14": -0.17, "C16": -0.16, "C18": -0.08, "C20": -0.09, "C22": -0.07, "C24": 0.06, "C27": 0.06, "C30": -0.07}, "work_function_eV": {"clean": 5.42, "with_it": 3.85}, "d_band_centre_of_the_bonded_atoms_when_clean_eV": -1.77, "largest_move_of_a_slab_atom_Å": 0.13, "wavenumbers_cm-1": "28 32 48 58 69 74 80 120 125 143 163 190 220 241 260 271 299 348 360 378 409 441 467 482 513 558 588 592 717 723 745 747 777 779 811 825 835 842 858 870 892 920 926 948 963 978 992 996 1002 1028 1038 1051 1107 1127 1130 1167 1168 1193 1222 1246 1252 1265 1276 1303 1318 1323 1356 1377 1391 1392 1407 1416 1431 1437 1447 1449 2572 2896 2901 2914 2940 2962 2978 2980 3018 3039 3043 3070 3079 3085 3091 3093 3113", "poses_and_their_eV_above_it_on_the_structures_mesh": [["C to 1 Rh (×4)", 0.0], ["C to 1 Rh (×5)", 0.04]], "structure_Å": "Rh1 0.00 0.00 4.27; C2 -3.71 0.42 3.45; H3 -3.97 -0.31 2.67; H4 -3.40 -0.13 4.35; H5 -4.62 0.99 3.68; C6 -2.61 1.36 2.96; H7 -2.41 2.17 3.69; H8 -2.99 1.92 2.06; C9 -1.31 0.69 2.62; C10 -0.07 1.39 2.32; H11 0.14 2.41 2.63; C12 0.99 0.37 2.18; H13 2.05 0.57 2.39; C14 0.35 -0.95 2.27; H15 0.84 -1.90 2.43; C16 -1.10 -0.73 2.39; H17 -1.81 -1.52 2.63; C18 0.25 0.87 6.17; H19 0.48 1.93 6.25; C20 1.27 -0.11 5.95; H21 2.32 0.18 5.86; C22 0.80 -1.42 5.68; H23 1.53 -2.14 5.28; C24 -0.37 -2.02 6.42; H25 -0.78 -2.85 5.83; H26 -0.01 -2.48 7.37; C27 -1.46 -0.96 6.70; H28 -2.43 -1.29 6.30; H29 -1.61 -0.83 7.79; C30 -1.09 0.37 6.09; H31 -1.89 1.12 6.04; Rh(s) -0.29 1.80 0.07; Rh(s) 1.07 -0.56 0.13; Rh(s) -1.65 -0.59 0.08"}, "run_times": ["a search for a fragment's poses with the learned potential PET-MAD (131 atoms): 1,600 s on 16 vCPUs (AMD EPYC).", "relaxations with a learned potential, and not DFT (131 atoms): 34 s on one shared H100.", "rev-vdW-DF2 relaxation of a slab, 5 runs (100 to 131 atoms): 59 to 1,710 s each on 16 vCPUs (AMD EPYC, Intel Xeon).", "rev-vdW-DF2 single point on a slab, with a search for lower electronic states, 4 runs (100 to 131 atoms): 39 to 1,255 s each on 16 vCPUs (AMD EPYC).", "r²SCAN+rVV10 single point on a slab, with a search for lower electronic states, 2 runs (100 to 131 atoms): 298 to 747 s each on 16 vCPUs (AMD EPYC, Intel Xeon).", "optB88-vdW single point on a slab, with a search for lower electronic states, 2 runs (100 to 131 atoms): 86 to 161 s each on 16 vCPUs (AMD EPYC).", "RPBE single point on a slab, with a search for lower electronic states, 2 runs (100 to 131 atoms): 68 to 98 s each on 16 vCPUs (AMD EPYC).", "rev-vdW-DF2 force constants of an adsorbate by finite differences in the DFT code, 6 runs (131 atoms): 1,455 to 3,607 s each on 16 vCPUs (AMD EPYC, Intel Xeon)."]}